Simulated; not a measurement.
{"formula": "ErSF", "space_group": "P4/nmm", "property": "lattice thermal conductivity", "of": {"temperature_K": 600}, "method": {"name": "the phonons' Boltzmann equation with three-phonon, four-phonon and isotope scattering, and wave-like tunnelling between branches, on forces from r²SCAN", "program": "Our DFT code, phono3py 4.13 and FourPhonon 1.3, with our own scripts for the force constants", "known_error": "In our test of r²SCAN near 300 K on 7 crystals with such strongly damped phonons, it was typically a factor of 1.4 from the measured value, and mostly too low."}, "notes": ["The conductivity is a mean over directions, for the perfect lattice as it is at 0 K, whether or not that survives to this temperature.", "The force constants were fitted to the forces in 108 randomly displaced supercells, with Born charges found by perturbation theory in our DFT code with r²SCAN.", "The strongest bonds set the cubic forces' share, which says little of a loosely held atom.", "The carriers' medians are weighted by the heat that each mode carries, and that of the free path needn't be the product of the other two. These medians follow whichever modes still carry the heat, so more scattering can raise them.", "Branches are counted from the lowest at each wavevector.", "The phonons' mesh has 2,025 wavevectors, and a listed mode's share of the heat is that of all its equivalent wavevectors together. The modes nearest Γ also stand for the longer waves that the mesh misses, so their shares, and those of the lowest frequencies, depend on the mesh.", "Tunnelling between branches is in the conductivity, and is left out of the shares of the heat and of the medians.", "The 4f levels of Er, which scatter phonons and hold heat in a real crystal, are left out.", "Wavevectors q are in the reciprocal axes of the conventional cell.", "Our tests of these vibrations against measurement had no crystal with a partly filled 4f shell in the core.", "The remaining notes are on the crystal's structure and ground state.", "Er is calculated as trivalent, with its 4f electrons held in the core, so their moment and levels are left out. Its PAW file is pslibrary's, regenerated with an added f projector that was set by agreement with VASP.", "The gap in r²SCAN is typically 20 to 30% too narrow, by our tests."], "caution": "Some of these results are doubtful; see the notes after them.", "structure": {"origin_choice": 2, "cell": {"a": 3.722, "c": 6.759}, "sites": [["Er", "2c", 0.25, 0.25, 0.2258], ["S", "2c", 0.25, 0.25, 0.645], ["F", "2a", 0.75, 0.25, 0]], "relaxed_in": "r²SCAN", "starting_structure": "a measured one from the Crystallography Open Database"}, "values": {"conductivity_W_per_m_K": 2.5, "conductivity_by_axis_W_per_m_K": {"a": 2.7, "b": 2.7, "c": 2.1}, "isotopically_pure_conductivity_W_per_m_K": 2.5, "conductivity_in_100_nm_grains_W_per_m_K": 2.1, "conductivity_by_axis_within_one_100_nm_grain_W_per_m_K": {"a": 2.2, "b": 2.2, "c": 1.7}, "frequency_below_which_heat_is_carried_in_100_nm_grains_cm-1": {"50%": 79, "90%": 261}, "percent_of_heat_by_the_lowest_three_branches_in_100_nm_grains": 60, "lattice_thermal_diffusivity_mm2_per_s": 0.95, "isochoric_heat_capacity_MJ_per_m3_K": 2.58, "heat_carriers": {"median_free_path_nm": 9.1, "median_speed_km_per_s": 2.7, "median_lifetime_ps": 3.1, "percent_of_heat_capacity_that_carries_half_the_heat": 1.3}, "frequency_below_which_heat_is_carried_cm-1": {"50%": 68, "90%": 247}, "percent_of_heat_by_frequency_cm-1": {"0 to 50": 37, "50 to 100": 34, "100 to 150": 12, "150 to 200": 2, "200 to 250": 5, "250 to 300": 5, "over 300": 5}, "percent_of_heat_by_branch": {"1": 20, "2": 21, "3": 26, "4": 9, "5": 7, "6": 1, "7 to 18": 16}, "modes_that_carry_the_most_heat": [{"branch": 3, "at": "q = (1/15, 0, 0)", "equivalent_wavevectors": 4, "frequency_cm-1": 30, "speed_km_per_s": 5.0, "lifetime_ps": 24, "percent_of_heat": 4.6}, {"branch": 3, "at": "q = (0, 0, 1/9)", "equivalent_wavevectors": 2, "frequency_cm-1": 27, "speed_km_per_s": 4.9, "lifetime_ps": 40, "percent_of_heat": 3.3}, {"branch": 3, "at": "q = (1/15, 0, 1/9)", "equivalent_wavevectors": 8, "frequency_cm-1": 41, "speed_km_per_s": 5.0, "lifetime_ps": 10, "percent_of_heat": 3.2}, {"branch": 1, "at": "q = (1/15, 0, 1/9)", "equivalent_wavevectors": 8, "frequency_cm-1": 22, "speed_km_per_s": 2.7, "lifetime_ps": 30, "percent_of_heat": 2.7}, {"branch": 2, "at": "q = (1/15, 0, 0)", "equivalent_wavevectors": 4, "frequency_cm-1": 20, "speed_km_per_s": 3.3, "lifetime_ps": 28, "percent_of_heat": 2.3}, {"branch": 3, "at": "q = (1/15, 1/15, 0)", "equivalent_wavevectors": 4, "frequency_cm-1": 45, "speed_km_per_s": 5.2, "lifetime_ps": 13, "percent_of_heat": 2.2}, {"branch": 2, "at": "q = (1/15, 0, 1/9)", "equivalent_wavevectors": 8, "frequency_cm-1": 25, "speed_km_per_s": 3.1, "lifetime_ps": 13, "percent_of_heat": 1.6}, {"branch": 3, "at": "q = (1/15, 1/15, 1/9)", "equivalent_wavevectors": 8, "frequency_cm-1": 53, "speed_km_per_s": 5.0, "lifetime_ps": 5.2, "percent_of_heat": 1.5}], "heat_capacity_weighted_anharmonic_linewidth_percent_of_frequency": 5.8, "cubic_forces_at_classical_thermal_displacements_percent_of_harmonic": 19, "four_phonon_percent_of_heat_carrying_phonons_scattering": 12, "tunnelling_percent_of_conductivity": 12}, "ground_state": {"method": "r²SCAN", "program": "our DFT code", "energy_above_hull_meV_per_atom": 0, "magnetic_order_without_4f_moments": "none"}, "notes_on_the_results": {"notes": ["The conductivity would be 12% higher without four-phonon scattering, and 1% lower in the relaxation-time approximation.", "Our own correction for the longest sound waves, which phono3py's mesh samples poorly, gives 9% of the conductivity.", "The grains' walls are taken to scatter every phonon. The conductivity in grains includes 0.29 W/(m K) of tunnelling, which was calculated again with the walls' scattering added to the modes' widths. The values by axis within one grain include tunnelling.", "Tunnelling isn't calculated again for the mean values without four-phonon scattering and with one isotope of each element, but is held at 0.29 W/(m K).", "By the fitted force constants, the lowest optical mode at Γ is 86 cm⁻¹, moving the atoms mostly perpendicular to c, with 96% of its kinetic energy on Er; and the lowest mode of the waves that double the cell, at Z, is 63 cm⁻¹, moving the atoms mostly perpendicular to c, with 85% of its kinetic energy on Er and 15% on S. A mode can be low because its atoms are heavy, so these shares needn't show which atom is held most loosely.", "At 600 K its phonons are strongly damped. Heat then also shifts their frequencies, which is left out, and can change the value by a third or more.", "A separate calculation of its harmonic spectrum, by frozen waves, found no imaginary mode at its own wavevectors.", "The remaining notes are on the crystal's structure and ground state.", "Learned potentials relaxed some other structures of this formula and put them higher, and DFT didn't calculate them, so one may still be lower."]}, "run_times": {"this_property": ["Drawing of randomly displaced supercells: 1 s on 4 vCPUs (Intel Xeon).", "Our DFT code, r²SCAN single point, 100 runs: from 10 s (18 atoms, 25 k-points) to 28 s (30 atoms, 15 k-points) on 4 vCPUs (AMD EPYC), summing to 30 min.", "Our DFT code, r²SCAN single point, 12 runs (30 atoms): from 7 s (24 k-points) to 15 s (48 k-points) on 16 vCPUs (AMD EPYC), summing to 2.0 min.", "Our DFT code, r²SCAN DFPT permittivity and Born charges with their ground state (6 atoms, 150 k-points, 600-point k-mesh for the field's response in a reduced basis, 1,568-point k-mesh for the sum of the electric susceptibility): 70 s on 4 vCPUs (AMD EPYC).", "phono3py and FourPhonon, phonon Boltzmann transport with three-phonon scattering and randomly sampled four-phonon processes, after a fit of force constants to given forces (6 atoms, 2,025 three-phonon q-points): 3.6 min on 16 vCPUs (AMD EPYC).", "Together these used 3.6 vCPU-hours."]}}